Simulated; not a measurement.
{"formula": "Sr3PtSn2", "space_group": "Pnma", "property": "electric field gradients and quadrupole couplings", "method": {"name": "r²SCAN", "program": "dft", "known_error": "These runs use's own PAW data, which differ from the ground state's."}, "notes": ["The gradients are for atoms at rest. Vzz is the tensor's principal value of largest size. A coupling is the size of eQVzz/h, for the isotope's tabulated quadrupole moment Q (Stone, IAEA, INDC(NDS)-0833, 2021). A site's number counts its element's sites in the structure's order.", "Spin–orbit coupling is left out, which can move the gradients at and beside Pt and Sn. In our tests it moved some heavy elements' by next to nothing, and Bi's in Bi₂Se₃ by over half.", "We haven't compared a gradient at Pt with measurement, so the known error doesn't cover it."], "values": {"sites": {"Sr1": {"Vzz_1e21_V_per_m2": 3.14, "asymmetry": 0.58, "isotope": "87Sr", "quadrupole_coupling_size_MHz": 23.2, "highest_NQR_line_MHz": 3.76}, "Sr2": {"Vzz_1e21_V_per_m2": -4.97, "asymmetry": 0.27, "isotope": "87Sr", "quadrupole_coupling_size_MHz": 36.7, "highest_NQR_line_MHz": 6.07}, "Sr3": {"Vzz_1e21_V_per_m2": 6.85, "asymmetry": 0.39, "isotope": "87Sr", "quadrupole_coupling_size_MHz": 50.5, "highest_NQR_line_MHz": 8.31}, "Pt": {"Vzz_1e21_V_per_m2": 30.0, "asymmetry": 0.43, "Vzz_axis": "at 89° to its shortest bond (to Sn)"}, "Sn1": {"Vzz_1e21_V_per_m2": 5.98, "asymmetry": 0.28}, "Sn2": {"Vzz_1e21_V_per_m2": 3.13, "asymmetry": 0.02}}}, "structure": {"cell": {"a": 13.022, "b": 4.714, "c": 12.882}, "sites": [["Sr", "4c", 0.0613, 0.25, 0.1194], ["Sr", "4c", 0.2155, 0.25, 0.7979], ["Sr", "4c", 0.3905, 0.25, 0.0504], ["Pt", "4c", 0.1223, 0.25, 0.3643], ["Sn", "4c", 0.2919, 0.25, 0.4893], ["Sn", "4c", 0.4701, 0.25, 0.8037]], "relaxed_in": "r²SCAN", "starting_structure": "a calculated one from the Alexandria database"}, "ground_state": {"method": "r²SCAN", "program": "dft", "energy_above_hull_meV_per_atom": 60, "magnetic_order": "none"}, "notes_on_the_results": {"notes": ["By Löwdin's projections in the DFT code, Pt's d orbitals hold 9.11 electrons, and dxy + dx²−y² − (dxz + dyz)/2 − dz² is −0.14, with z along the axis of Vzz. These counts move charge from anions to cations, so they compare only between sites with like neighbours, and to about 0.03 electron. A positive imbalance makes Vzz more positive, but uneven p orbitals, which aren't counted, often outweigh it.", "The gradient at Pt is what is left of large parts that cancel.", "At Sr1, Sr2, Sr3, Sn1 and Sn2, a coarser mesh of k-points may change the gradient by up to a quarter, or by 0.04 × 10²¹ V/m² where it is small."]}, "run_times": {"this_property": ["r²SCAN single point with electric field gradients (24 atoms, 264 k-points): 53 s on 16 vCPUs (Intel Xeon).", "r²SCAN single point with electric field gradients on a coarser k-mesh as a check (24 atoms, 126 k-points): 97 s on 4 vCPUs (Intel Xeon).", "r²SCAN single point (24 atoms, 126 k-points): 62 s on 16 vCPUs (Intel Xeon).", "Together these used 37 vCPU-minutes."]}}